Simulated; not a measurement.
{"material": "amorphous As₁₈Te₅₂S₃₀", "family": "selector and phase-change alloys", "design": {"base": "Te", "second": "As", "second_percent": 18, "third": "S", "third_percent": 30, "fourth": null, "fourth_percent": 0}, "nominal_atomic_percent": {"As": 18.0, "S": 30.0, "Te": 52.0}, "method": "One cell of this glass, which learned potentials quenched from the melt and DFT then relaxed. One cell's values scatter about the glass's. The melts were cooled under a load, which was chosen to bring six trial glasses near their measured densities. So fast a quench leaves more disorder than a real glass has, and the composition may really crystallise or unmix. VASP then calculated the cells in r²SCAN+rVV10 at one k-point, without spin. A cell counts as relaxed if no force is over 0.15 eV/Å. A learned potential proposes how the ions follow a strain or a field, and directions in which it slides are pinned. That can leave one cell's modulus a fifth too high. The moduli are Voigt's averages, an upper bound. Neighbours are counted within 0.4 Å of the sum of their covalent radii but not across four-membered rings, and their means are over the atoms. The mean bond length averages each kind of bond's median. The formation energy is from the elements' crystals and molecules, whose runs had their own cutoff and k-meshes, with no correction. The electrons' responses are plain r²SCAN's. The spectrum is of independent electrons on a finer mesh, with the empty bands raised by HSE06's shift. Tauc's line is fitted where α is 100,000 to 400,000 per cm. The index is at 1550 nm, from that spectrum alone. The index leaves out the defects' absorption, below the Tauc gap or under 0.25 eV in r²SCAN. A nearly gapless cell's index can be a fifth from the others'.", "check_against_measurements": {"summary": "Against measurements on chalcogenide films and glasses, this method's mean error, and its root-mean-square error in a change, were: density 3% low and 4% (32 cases, and 1 with no value); Young's modulus 14% low and 20% (32 cases); index 7% high and 11% (18 cases); dielectric constant κ 4% high and 24% (8 cases, and 2 with no value); Tauc gap 22% low and 29% (27 cases). Over amorphous materials of all sorts, they were 1% high and 2% for 50 bond lengths, and 1% high and 13% for 53 coordination numbers. Between like materials the Tauc gap did no better than predicting no change. There were too few cases to judge dielectric constant κ. No formation energy or thermal conductivity was compared.", "properties": {"density": {"bar": "met", "least_change_taken_as_resolved": "10%"}, "Young's modulus": {"bar": "missed, with an error in a change of 20%, against a bar of 13% and 44% for predicting no change", "least_change_taken_as_resolved": "22%"}, "refractive index": {"bar": "missed, with an error in a change of 11%, against a bar of 3.5% and 22% for predicting no change", "least_change_taken_as_resolved": "13%"}, "mean bond length": {"bar": "missed, with an error in a change of 2.7% among films, against a bar of 2% and 22% for predicting no change", "least_change_taken_as_resolved": "4%"}, "mean coordination number": {"bar": "missed, with an error in a change of 13% (15% among films), against a bar of 10% and 69% for predicting no change", "least_change_taken_as_resolved": "17%"}}, "failed": {"Tauc gap, between like materials": "an error in a change of 29%, against a bar of 9% and 24% for predicting no change"}}, "atoms_in_the_cell": {"As": 18, "S": 30, "Te": 52}, "density_g_per_cm3": 4.711, "youngs_modulus_gpa": 19.831, "mean_coordination": 2.26, "mean_bond_length_angstrom": 2.552, "formation_energy_ev_per_atom": 0.048, "bulk_modulus_gpa": 14.277, "shear_modulus_gpa": 7.817, "failures": [], "structure_from_the_learned_potential": {"cubic_cell_side_angstrom": 14.558, "positions_angstrom": {"As": [[7.939, 10.991, 9.407], [10.36, 3.321, 12.727], [7.025, 7.23, 0.773], [9.651, 8.914, 13.894], [8.478, 7.647, 10.353], [1.617, 8.599, 2.848], [12.887, 7.37, 14.256], [11.733, 10.062, 1.737], [12.078, 1.615, 5.191], [12.659, 3.756, 10.438], [13.077, 0.312, 11.646], [10.471, 12.682, 10.933], [8.52, 4.547, 9.958], [9.19, 4.396, 3.877], [11.627, 14.38, 8.18], [4.988, 10.451, 8.289], [10.94, 4.751, 6.713], [4.355, 8.885, 0.747]], "S": [[8.464, 4.505, 12.234], [9.275, 10.784, 11.233], [3.622, 12.824, 6.627], [10.775, 7.378, 0.629], [1.961, 10.619, 2.088], [11.102, 14.199, 5.997], [14.236, 9.754, 4.863], [8.789, 4.203, 6.357], [12.076, 2.814, 7.143], [10.059, 6.233, 9.579], [12.2, 8.175, 12.192], [8.506, 6.547, 3.516], [5.942, 10.499, 10.364], [5.607, 7.845, 2.395], [5.482, 7.711, 13.711], [13.444, 0.013, 13.825], [6.843, 6.14, 9.819], [2.632, 7.41, 1.186], [14.189, 1.028, 5.092], [10.973, 12.277, 8.751], [13.655, 9.198, 0.814], [14.221, 2.206, 11.209], [10.749, 10.864, 14.412], [3.232, 11.894, 8.418], [8.381, 8.941, 8.483], [8.131, 9.28, 0.957], [10.751, 2.483, 10.563], [12.147, 4.804, 12.342], [11.335, 4.946, 4.475], [2.407, 4.239, 12.897]], "Te": [[2.587, 1.697, 13.639], [3.605, 9.052, 4.867], [2.49, 4.093, 6.21], [13.003, 10.452, 11.862], [10.739, 1.549, 1.491], [5.833, 3.746, 3.861], [3.444, 4.596, 9.13], [8.595, 0.744, 8.311], [13.817, 7.418, 8.911], [5.606, 1.678, 12.399], [4.97, 5.795, 5.61], [5.626, 3.196, 8.116], [11.012, 8.554, 6.586], [4.841, 0.676, 9.074], [3.971, 8.048, 8.817], [1.955, 3.771, 2.111], [2.371, 1.401, 9.935], [8.273, 0.951, 3.562], [0.399, 13.052, 10.76], [4.505, 4.775, 11.856], [2.922, 13.52, 0.391], [9.406, 0.485, 13.816], [14.297, 13.547, 7.985], [0.851, 11.96, 13.629], [4.871, 13.366, 12.475], [0.417, 5.782, 5.408], [1.015, 1.468, 7.389], [6.934, 2.017, 0.26], [1.875, 8.406, 7.05], [1.268, 14.095, 2.698], [0.78, 5.841, 10.679], [10.397, 4.279, 1.156], [12.631, 12.503, 2.312], [14.062, 4.313, 3.202], [7.655, 7.214, 5.709], [2.661, 11.765, 4.471], [14.528, 10.0, 9.52], [7.191, 9.816, 4.913], [9.893, 10.68, 5.184], [5.293, 4.309, 1.214], [12.634, 7.93, 4.452], [8.215, 14.171, 10.765], [5.992, 0.263, 5.147], [1.573, 7.565, 12.905], [2.664, 10.077, 12.563], [3.024, 1.477, 3.461], [7.389, 13.236, 6.857], [6.489, 11.682, 13.953], [0.122, 2.014, 0.367], [8.621, 12.884, 2.702], [13.037, 11.862, 4.99], [5.967, 12.463, 2.01]]}}, "structure_relaxed_by_dft": {"cubic_cell_side_angstrom": 14.664, "positions_angstrom": {"As": [[8.176, 11.324, 9.841], [10.532, 3.195, 12.834], [7.086, 7.355, 0.845], [9.703, 9.057, 14.137], [8.927, 8.031, 10.762], [1.523, 8.676, 2.812], [12.972, 7.527, 14.272], [11.815, 10.02, 1.862], [12.183, 1.24, 4.894], [12.647, 4.213, 10.367], [13.138, 0.618, 11.21], [10.736, 13.089, 11.273], [8.713, 4.857, 10.293], [8.806, 4.467, 3.984], [11.662, 14.596, 8.147], [5.455, 10.642, 8.58], [11.094, 4.522, 6.367], [4.35, 9.004, 0.865]], "S": [[8.776, 4.62, 12.572], [9.454, 11.229, 11.69], [3.812, 12.525, 6.821], [10.912, 7.405, 0.561], [1.79, 10.76, 2.266], [11.2, 14.072, 5.989], [14.123, 9.399, 4.974], [8.857, 3.976, 6.218], [12.36, 2.636, 6.695], [10.275, 6.456, 9.825], [12.201, 8.417, 12.246], [8.324, 6.661, 3.82], [6.189, 10.606, 10.753], [5.581, 7.826, 2.439], [5.563, 8.013, 13.885], [13.237, 0.602, 13.481], [7.127, 6.691, 10.614], [2.545, 7.602, 1.056], [14.253, 0.426, 4.822], [11.047, 12.582, 9.062], [13.746, 9.281, 0.83], [14.199, 2.458, 10.536], [10.872, 10.944, 0.02], [3.408, 11.593, 8.628], [8.717, 9.328, 8.878], [8.272, 9.313, 1.198], [10.742, 3.18, 9.917], [12.292, 4.618, 12.58], [11.202, 4.828, 4.141], [2.402, 4.205, 12.941]], "Te": [[2.414, 1.646, 13.322], [3.597, 9.101, 4.794], [2.158, 4.117, 6.488], [13.149, 10.605, 11.838], [10.686, 0.856, 1.311], [5.784, 3.628, 3.985], [4.541, 4.655, 9.646], [9.005, 0.883, 8.417], [13.648, 7.569, 8.871], [5.51, 1.712, 12.655], [4.441, 5.482, 5.562], [6.444, 2.794, 9.131], [10.853, 8.275, 6.612], [4.736, 0.392, 9.173], [4.961, 8.013, 8.505], [1.991, 3.963, 2.014], [2.383, 1.679, 9.57], [8.358, 0.762, 3.549], [0.367, 13.42, 10.669], [4.587, 4.962, 12.428], [2.795, 13.624, 0.308], [8.703, 14.083, 14.252], [14.52, 13.516, 7.927], [0.884, 12.035, 13.653], [5.081, 13.661, 11.992], [0.077, 5.655, 5.45], [1.221, 1.206, 7.053], [6.769, 1.697, 0.503], [2.516, 8.244, 7.232], [0.964, 14.458, 2.382], [1.378, 6.723, 10.055], [10.607, 3.565, 0.815], [12.647, 12.4, 2.666], [14.136, 4.275, 3.079], [7.158, 7.366, 5.945], [2.553, 11.723, 4.789], [14.157, 10.199, 9.188], [7.166, 9.954, 5.126], [9.939, 10.662, 5.605], [5.451, 4.245, 1.268], [12.4, 7.653, 4.43], [8.757, 0.242, 11.307], [6.15, 0.477, 5.453], [1.581, 7.793, 12.611], [2.773, 10.298, 12.491], [2.903, 1.565, 3.16], [7.5, 13.548, 7.209], [6.333, 12.061, 14.06], [14.626, 2.36, 14.491], [8.237, 12.709, 2.989], [13.086, 11.525, 5.287], [5.649, 12.487, 2.065]]}}, "run_times": ["melt and quench on a learned NEP in LAMMPS, and an anneal on PET-MAD-S 1.6, 6 runs (100 atoms): 1,055 to 2,046 s each on 4 vCPUs (AMD EPYC).", "r²SCAN+rVV10 relaxation in VASP, 6 runs (100 atoms): 1,431 to 3,346 s each on 16 vCPUs (AMD EPYC, Intel Xeon).", "r²SCAN response to a field in VASP (100 atoms): 3,737 s on 16 vCPUs (AMD EPYC).", "r²SCAN+rVV10 force constants in VASP (100 atoms): 1,240 s on 16 vCPUs (AMD EPYC).", "r²SCAN+rVV10 elastic constants in VASP, 6 runs (100 atoms): 972 to 2,366 s each on 16 vCPUs (AMD EPYC, Intel Xeon).", "HSE06 levels in VASP, 4 runs (100 atoms): 172 to 319 s each on 16 vCPUs (AMD EPYC, Intel Xeon).", "r²SCAN optical spectrum in VASP, 4 runs (100 atoms): 585 to 791 s each on 16 vCPUs (AMD EPYC, Intel Xeon).", "r²SCAN response to a field in VASP, with no result, 3 runs: 151 to 9,013 s each on 16 vCPUs (AMD EPYC, Intel Xeon)."]}